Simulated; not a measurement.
{"formula": "Rb4CdSi2O7", "space_group": "P-1", "property": "band gap", "method": {"name": "HSE06, without phonons or spin–orbit coupling, but for the values that name the coupling", "program": "dft", "known_error": "In our tests on 31 oxides and halides of Zn, Cd, Ga, In, Ge, Sn or Sb, HSE06's gap was nearly always narrower than the measured one, by 0.55 eV on average."}, "notes": ["Coordinates of k are in the reciprocal axes of the conventional cell."], "structure": {"cell": {"a": 6.478, "b": 6.789, "c": 7.095, "alpha": 110.65, "beta": 102.29, "gamma": 104.03}, "sites": [["Rb", "2i", 0.1895, 0.4386, 0.7816], ["Rb", "2i", 0.401, 0.9514, 0.7048], ["Cd", "1a", 0, 0, 0], ["Si", "2i", 0.2909, 0.4321, 0.282], ["O", "1h", 0.5, 0.5, 0.5], ["O", "2i", 0.0567, 0.2842, 0.2981], ["O", "2i", 0.2821, 0.6564, 0.2587], ["O", "2i", 0.3362, 0.2515, 0.0809]], "relaxed_in": "r²SCAN", "starting_structure": "a calculated one from the Open Quantum Materials Database"}, "values": {"band_gap_eV": 3.89, "gap_type": "indirect", "valence_top_at": "zone-boundary point k = (0, 0, 0.5)", "conduction_bottom_at": "Γ", "least_direct_gap_eV": 4.03, "least_direct_gap_at": "Γ", "band_gap_with_spin_orbit_eV": 3.89}, "ground_state": {"method": "r²SCAN", "program": "dft", "energy_above_hull_meV_per_atom": 55, "band_gap_eV": 2.9, "magnetic_order": "none"}, "notes_on_the_results": {"notes": ["Spin–orbit coupling doesn't change the gap in r²SCAN on this structure, and so is taken not to change HSE06's."]}, "run_times": {"this_property": ["HSE06 single point with band energies (14 atoms, 48 k-points, bands at 5 k-points): 24 s on 16 vCPUs (Intel Xeon).", "r²SCAN+SOC single point with band energies (14 atoms, 48 k-points, with a search for the band edges over many further k-points): 30 s on 16 vCPUs (Intel Xeon).", "Together these used 14 vCPU-minutes.", "Of these, the runs added for a study of the band edges with spin–orbit coupling (methods run: r²SCAN+SOC) used 8.0 vCPU-minutes.", "A calculation may also rest on runs that weren't added for it."]}}